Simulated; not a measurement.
{"formula": "KPaVO4", "space_group": "Imma", "property": "electric field gradients and quadrupole couplings", "method": {"name": "r²SCAN+U (U = 1 eV on V)", "program": "dft", "known_error": "In our tests on 74 crystals, none a known magnet or with a U, 83 quadrupole couplings lay typically 10% from the measured ones, but small ones can be far off, and in four salts with nearly degenerate d orbitals Fe's Mössbauer splittings were mostly 1.6 to 3 times too large."}, "notes": ["The gradients are for atoms at rest. Vzz is the tensor's principal value of largest size. A coupling is the size of eQVzz/h, for the isotope's tabulated quadrupole moment Q (Stone, IAEA, INDC(NDS)-0833, 2021). A site's number counts its element's sites in the structure's order.", "Spin–orbit coupling is left out, which can move the gradients at and beside Pa. In our tests it moved some heavy elements' by next to nothing, and Bi's in Bi₂Se₃ by over half.", "The gradients are those of the magnetic state, whose order, uneven filling of the orbitals or slight distortion can give a site a gradient or an asymmetry that the structure's symmetry forbids. Where it makes a site's atoms differ, the largest is given. An NQR line leaves out the hyperfine field of that order, which would split it.", "The remaining notes are on the crystal's structure and ground state.", "Few compounds of Pa have been made, so a missing competing phase is likelier than usual.", "In our tests on oxides, the gap in r²SCAN with a U missed measured ones by 0.5 eV on average, and was about as often too wide as too narrow.", "With spin–orbit coupling a gap in r²SCAN+U is usually too narrow, so it needn't be nearer the real one than the gap without.", "r²SCAN+U can choose the wrong magnetic order, or give one to a crystal that really has none."], "caution": "Some of these results are doubtful; see the notes after them.", "structure": {"cell": {"a": 6.942, "b": 7.257, "c": 8.787}, "sites": [["K", "4e", 0, 0.25, 0.6273], ["Pa", "4a", 0, 0, 0], ["V", "4c", 0.25, 0.25, 0.25], ["O", "8h", 0, 0.0587, 0.234], ["O", "8i", 0.1911, 0.25, 0.005]], "relaxed_in": "r²SCAN+U (U = 1 eV on V)", "starting_structure": "a calculated one from the Alexandria database"}, "values": {"sites": {"K": {"Vzz_1e21_V_per_m2": 2.75, "asymmetry": 0.55, "isotope": "39K", "quadrupole_coupling_size_MHz": 4.01, "highest_NQR_line_MHz": 2.1}, "Pa": {"Vzz_1e21_V_per_m2": null}, "V": {"Vzz_1e21_V_per_m2": 1.31, "asymmetry": 0.52, "Vzz_axis": "along b", "isotope": "51V", "quadrupole_coupling_size_MHz": 1.65, "highest_NQR_line_MHz": 0.344}, "O1": {"Vzz_1e21_V_per_m2": 3.28, "asymmetry": 0.87, "isotope": "17O", "quadrupole_coupling_size_MHz": 2.03, "highest_NQR_line_MHz": 0.549}, "O2": {"Vzz_1e21_V_per_m2": -2.74, "asymmetry": 0.86, "isotope": "17O", "quadrupole_coupling_size_MHz": 1.7, "highest_NQR_line_MHz": 0.46}}}, "ground_state": {"method": "r²SCAN+U", "program": "dft", "energy_above_hull_meV_per_atom": 157, "magnetic_order": "antiferromagnetic"}, "notes_on_the_results": {"notes": ["In 10²¹ V/m², Vzz comes out as −103 (asymmetry 0.36) at Pa. That isn't given as a value, since the f shell may be partly filled, and this calculation can't be relied on for which of its orbitals are filled.", "By Löwdin's projections, V's d orbitals hold 3.52 electrons, and dxy + dx²−y² − (dxz + dyz)/2 − dz² is −0.08, with z along the axis of Vzz. These counts move charge from anions to cations, so they compare only between sites with like neighbours, and to about 0.03 electron. A positive imbalance makes Vzz more positive, but uneven p orbitals, which aren't counted, often outweigh it.", "Where the asymmetry is near 1, Vzz's sign and axis say little."]}, "run_times": {"this_property": ["r²SCAN+U single point with electric field gradients (14 atoms, 192 k-points, spin-polarised): 43 s on 16 vCPUs (Intel Xeon).", "r²SCAN+U single point (14 atoms, 192 k-points, spin-polarised): 49 s on 16 vCPUs (Intel Xeon).", "Together these used 25 vCPU-minutes."]}}